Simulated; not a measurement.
{"formula": "Ca2Co3O8", "space_group": "P6_3mc", "property": "electric field gradients and quadrupole couplings", "method": {"name": "r²SCAN+U (U = 2.3 eV on Co)", "program": "dft", "known_error": "In our tests on 74 crystals, none a known magnet or with a U, 83 quadrupole couplings lay typically 10% from the measured ones, but small ones can be far off, and in four salts with nearly degenerate d orbitals Fe's Mössbauer splittings were mostly 1.6 to 3 times too large."}, "notes": ["The gradients are for atoms at rest. Vzz is the tensor's principal value of largest size. A coupling is the size of eQVzz/h, for the isotope's tabulated quadrupole moment Q (Stone, IAEA, INDC(NDS)-0833, 2021). A site's number counts its element's sites in the structure's order.", "The gradients are those of the magnetic state, whose order, uneven filling of the orbitals or slight distortion can give a site a gradient or an asymmetry that the structure's symmetry forbids. Where it makes a site's atoms differ, the largest is given. An NQR line leaves out the hyperfine field of that order, which would split it.", "The remaining notes are on the crystal's structure and ground state.", "In our tests on oxides, the gap in r²SCAN with a U missed measured ones by 0.5 eV on average, and was about as often too wide as too narrow.", "r²SCAN+U can choose the wrong magnetic order, or give one to a crystal that really has none."], "caution": "The crystal's structure or ground state is in some doubt; see the notes after the results.", "values": {"sites": {"Ca1": {"Vzz_1e21_V_per_m2": -3.83, "asymmetry": 0.0, "isotope": "43Ca", "quadrupole_coupling_size_MHz": 3.78, "highest_NQR_line_MHz": 0.81}, "Ca2": {"Vzz_1e21_V_per_m2": -5.44, "asymmetry": 0.0, "isotope": "43Ca", "quadrupole_coupling_size_MHz": 5.36, "highest_NQR_line_MHz": 1.15}, "Co": {"Vzz_1e21_V_per_m2": -10.7, "asymmetry": 0.05, "Vzz_axis": "towards a neighbouring O", "isotope": "59Co", "quadrupole_coupling_size_MHz": 109, "highest_NQR_line_MHz": 23.3}, "O1": {"Vzz_1e21_V_per_m2": -3.99, "asymmetry": 0.0, "isotope": "17O", "quadrupole_coupling_size_MHz": 2.47, "highest_NQR_line_MHz": 0.741}, "O2": {"Vzz_1e21_V_per_m2": -5.1, "asymmetry": 0.0, "isotope": "17O", "quadrupole_coupling_size_MHz": 3.16, "highest_NQR_line_MHz": 0.947}, "O3": {"Vzz_1e21_V_per_m2": -7.67, "asymmetry": 0.74, "isotope": "17O", "quadrupole_coupling_size_MHz": 4.75, "highest_NQR_line_MHz": 1.31}, "O4": {"Vzz_1e21_V_per_m2": -9.55, "asymmetry": 0.6, "isotope": "17O", "quadrupole_coupling_size_MHz": 5.91, "highest_NQR_line_MHz": 1.67}}}, "structure": {"cell": {"a": 5.766, "c": 10.441}, "sites": [["Ca", "2b", "1/3", "2/3", 0], ["Ca", "2b", "1/3", "2/3", 0.4146], ["Co", "6c", 0.1644, 0.8356, 0.6922], ["O", "2a", 0, 0, 0.0962], ["O", "2b", "1/3", "2/3", 0.7872], ["O", "6c", 0.1516, 0.8484, 0.2808], ["O", "6c", 0.4786, 0.5214, 0.5956]], "relaxed_in": "r²SCAN+U (U = 2.3 eV on Co)", "starting_structure": "a calculated one from the Alexandria database"}, "ground_state": {"method": "r²SCAN+U", "program": "dft", "energy_above_hull_meV_per_atom": 134, "magnetic_order": "ferromagnetic", "kind_of_order_is_decided_in_this_method": false}, "notes_on_the_results": {"notes": ["Among the atoms of Co, Vzz lies along 6 different directions.", "By Löwdin's projections, Co's d orbitals hold 7.09 electrons, and dxy + dx²−y² − (dxz + dyz)/2 − dz² is −0.49, with z along the axis of Vzz. These counts move charge from anions to cations, so they compare only between sites with like neighbours, and to about 0.03 electron. A positive imbalance makes Vzz more positive, but uneven p orbitals, which aren't counted, often outweigh it.", "The remaining notes are on the crystal's structure and ground state.", "Another structure of this formula, one from the Materials Project in space group P-1, lies 94 meV per atom below the crystal.", "The magnetic order is undecided, since the lowest states are too close to rank with confidence.", "The electrons with a U may settle in several states, and this is the lowest that a search found in this cell."]}, "run_times": {"this_property": ["r²SCAN+U single point with electric field gradients (26 atoms, 196 k-points, spin-polarised): 49 s on 16 vCPUs (AMD EPYC).", "r²SCAN+U single point (26 atoms, 196 k-points, spin-polarised): 35 s on 16 vCPUs (AMD EPYC).", "Together these used 22 vCPU-minutes."]}}